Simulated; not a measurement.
{"formula": "BaV6O11", "space_group": "Cmcm", "property": "refractive index and optical absorption", "method": {"name": "r²SCAN+U by independent particles, moved to HSE06's gap, without excitons, local fields, phonons or spin–orbit coupling", "program": "dft", "known_error": "We have no test on magnets, and in our tests on 54 other crystals with direct gaps over 1.2 eV, it missed the refractive index measured below the gap by 3% on average."}, "notes": ["HSE06 can hold up moments and open a false gap in a compound that is really a metal, as many with one d electron or a mixed valence are.", "The onsets share the error of HSE06's gap. In our tests on seven magnetic oxides of Ti or V, HSE06's gap was 0.9 to 2.2 eV wider than the measured one.", "Coordinates of k are in the reciprocal axes of the conventional cell.", "The remaining notes are on the crystal's structure and ground state.", "In our tests on oxides, the gap in r²SCAN with a U missed measured ones by 0.5 eV on average, and was about as often too wide as too narrow.", "r²SCAN+U can choose the wrong magnetic order, or give one to a crystal that really has none.", "With a U, an order of the d orbitals can distort a crystal far more than it really does."], "caution": "Some of these results are doubtful; see the notes after them.", "values": {"refractive_index_at_long_wavelengths": 2.83, "electronic_permittivity": 8.0, "refractive_index_at_589_nm": 2.66, "refractive_index_at_589_nm_by_polarisation": {"along a": 2.68, "along b": 2.45, "along c": 2.85}, "birefringence_at_long_wavelengths": 0.28, "birefringence_at_589_nm": 0.393, "abbe_number": null, "onset_of_direct_absorption_at_1_per_μm_eV": 1.48, "onset_above_band_gap_eV": 0.07, "onset_of_direct_absorption_at_10_per_μm_eV": 1.6, "direct_absorption_at_589_nm_per_μm": 45, "efficiency_of_an_ideal_solar_cell_0.5_μm_thick_by_direct_absorption_percent": 30.8}, "structure": {"cell": {"a": 5.801, "b": 10.159, "c": 13.315}, "sites": [["Ba", "4c", 0, 0.1692, 0.25], ["V", "4a", 0, 0, 0], ["V", "4c", 0, 0.8341, 0.25], ["V", "8d", 0.25, 0.25, 0], ["V", "8f", 0, 0.4965, 0.6469], ["O", "4c", 0, 0.6529, 0.25], ["O", "8f", 0, 0.1716, 0.5847], ["O", "8f", 0, 0.3262, 0.0765], ["O", "8g", 0.2212, 0.4279, 0.25], ["O", "16h", 0.2429, 0.0885, 0.0783]], "relaxed_in": "r²SCAN+U (U = 1 eV on V)", "starting_structure": "a calculated one from the Materials Project"}, "ground_state": {"method": "r²SCAN+U", "program": "dft", "energy_above_hull_meV_per_atom": 10, "magnetic_order": "ferromagnetic"}, "notes_on_the_results": {"notes": ["Every transition is moved up by 1.03 eV, which makes the least direct gap 1.42 eV, as in HSE06. That is also its band gap, to within 0.02 eV.", "The transition across r²SCAN+U's least direct gap, at a point near k = (0.21, 1, 0), is forbidden or nearly so: its Kane energy 2|p|²/m is under 0.01 eV. No transition at that point up to 3.0 eV higher has a mean Kane energy of 1 eV.", "The polarisations' onsets lie close together: their spread, from where one reaches 1 per μm to where all do, is 0.02 eV.", "Up to 8 eV, the mean ε₂, smoothed, has peaks of 11 at 2.0 eV and 4.7 at 5.6 eV.", "Light of 589 nm lies above the direct gap, so the index there is the real part of a complex one, which we haven't tested and which can change fast with the wavelength. The mean index doesn't rise from 656 nm to 486, where it is 3.32 and 1.80, so it has no Abbe number.", "Sunlight (AM1.5G) offers 32.2 mA/cm² above the band gap of 1.42 eV, of which a film 500 nm thick on a mirror, with no reflection at its front, absorbs 30.0. With only the radiative loss of a perfect absorber with that gap, a film's efficiency would be 30.8%. That is as uncertain as the absorption near the edge.", "The shift exceeds the gap that it corrects, so the strength of the absorption near the edge is uncertain. Where that absorption is strong, the index is uncertain too, even at long wavelengths. In a magnet one shift for all transitions is crude, and those within an ion's own shell, which colour many such crystals, are missing.", "The remaining notes are on the crystal's structure and ground state.", "The crystal's relaxation began in space group P6_3/mmc with 36 atoms in the primitive cell, and didn't keep that symmetry."]}, "run_times": {"this_property": ["HSE06 single point with band energies (36 atoms, 24 k-points, bands at 1 k-point, spin-polarised): 6.7 min on 16 vCPUs (AMD EPYC).", "r²SCAN+U single point with independent-particle optics, 2 runs (36 atoms, 147 k-points, spin-polarised): 3.4 min (1 k-point for the optics, 111 empty bands) and 66 min (162 empty bands) on 16 vCPUs (AMD EPYC).", "Together these used 20 vCPU-hours."]}}